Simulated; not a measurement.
{"material": "amorphous Sn₅₈In₄₂ oxide", "nominal_atomic_percent": {"In": 15.05, "O": 64.16, "Sn": 20.79}, "how_its_cells_were_made": "The learned potential PET-MAD-S 1.6 cooled 6 melts of about 101 atoms (starting temperature 3300 to 4000 K) at 73 to 250 K/ps, with its pressure corrected to DFT's, to 45% of their starting temperature, and then to 300 K in a few ps. VASP, in r²SCAN+rVV10 without spin, then relaxed each glass's atoms and volume at 0 K. Springs kept the hot anions from pairing. So fast a quench leaves more disorder than a real glass has, and the composition may really crystallise or unmix.", "cell": "Number 1 of 6. One cell's values scatter about the glass's.", "atoms_in_the_cell": {"In": 16, "O": 66, "Sn": 21}, "structure": {"method": "A learned potential's quench, last relaxed in r²SCAN+rVV10 by our DFT code.", "cubic_cell_side_angstrom": 11.127, "positions_angstrom": {"In": [[5.39, 4.17, 8.0], [0.45, 6.45, 6.17], [6.19, 9.75, 6.51], [8.29, 5.62, 1.55], [0.52, 3.62, 8.01], [8.77, 6.07, 8.97], [9.7, 9.12, 0.72], [0.85, 6.45, 1.38], [2.94, 9.35, 6.78], [8.46, 10.11, 9.04], [0.05, 0.95, 10.39], [6.5, 4.35, 4.26], [3.05, 1.41, 7.89], [5.75, 1.25, 9.68], [3.36, 9.76, 10.29], [4.73, 5.28, 1.56]], "O": [[9.47, 6.56, 7.04], [3.93, 0.18, 3.05], [4.98, 0.9, 0.6], [6.85, 0.18, 8.08], [5.08, 4.52, 5.9], [10.92, 10.87, 4.95], [9.58, 7.96, 9.68], [9.74, 4.06, 8.68], [6.72, 7.87, 5.36], [2.58, 7.32, 2.36], [7.86, 3.33, 5.52], [10.41, 9.93, 7.85], [10.31, 2.58, 0.27], [5.89, 6.99, 1.52], [11.0, 8.13, 2.07], [2.14, 5.23, 4.74], [2.04, 1.78, 10.92], [10.54, 7.66, 4.9], [1.97, 0.1, 6.43], [3.1, 2.03, 4.69], [4.75, 8.44, 7.23], [7.06, 2.89, 8.42], [10.98, 4.47, 6.19], [8.29, 7.64, 1.08], [11.07, 10.05, 10.6], [7.93, 10.16, 11.09], [4.78, 5.75, 3.63], [1.21, 7.36, 10.66], [1.57, 4.52, 9.57], [7.93, 9.02, 7.33], [4.25, 2.85, 9.33], [7.69, 6.03, 3.64], [5.53, 2.53, 3.62], [1.65, 4.39, 1.28], [4.04, 3.14, 1.36], [6.92, 0.31, 5.09], [0.82, 1.53, 8.44], [2.38, 10.46, 0.92], [4.41, 10.51, 5.73], [8.29, 4.9, 10.69], [10.33, 5.22, 1.85], [9.3, 1.5, 6.57], [2.53, 3.34, 7.24], [5.2, 1.93, 6.57], [3.76, 5.39, 10.89], [3.8, 7.8, 9.79], [4.44, 8.43, 3.84], [9.28, 1.09, 9.42], [7.67, 1.28, 2.4], [1.73, 9.93, 3.61], [0.5, 2.06, 5.64], [1.97, 9.56, 8.66], [6.59, 4.23, 1.95], [9.8, 10.5, 2.38], [1.38, 1.71, 2.54], [4.15, 0.06, 8.98], [3.97, 5.77, 8.14], [6.72, 5.83, 8.33], [2.17, 7.76, 5.65], [8.83, 9.38, 4.49], [1.04, 6.95, 8.09], [9.94, 2.92, 3.38], [6.56, 8.38, 9.71], [4.66, 9.27, 0.8], [7.03, 2.31, 10.95], [6.75, 9.38, 2.6]], "Sn": [[8.01, 10.77, 3.32], [8.68, 7.91, 5.86], [0.28, 8.6, 9.16], [2.88, 3.6, 10.78], [3.34, 9.36, 2.37], [10.83, 9.27, 3.69], [9.88, 3.06, 5.31], [5.36, 7.24, 8.65], [0.03, 3.35, 1.9], [6.15, 2.25, 1.63], [3.19, 6.87, 4.23], [4.91, 0.99, 4.72], [7.28, 1.72, 6.78], [3.1, 1.18, 1.45], [6.3, 7.55, 3.45], [8.68, 2.98, 10.01], [2.49, 6.34, 9.43], [11.04, 0.42, 6.91], [1.5, 0.75, 4.37], [6.6, 8.71, 0.55], [3.27, 3.82, 5.51]]}}, "density": {"method": "The volume that VASP's r²SCAN+rVV10 gave after the learned potential's quench.", "known_error": "It was 4% from the measured density (root mean square) in 45 oxide glasses and dense films.", "g_per_cm3": 6.49}, "thermal_conductivity": {"method": "Calculated by the harmonic theory of Allen and Feldman, in r²SCAN+rVV10 without spin, by our plane-wave PAW DFT code. That relaxed the cell's atoms again at its volume, to 0.003 eV/Å, and found its force constants by perturbation theory, at 500 eV and Γ. They were interpolated to 4×4×4 wavevectors, with the long-ranged forces of the Born charges. A mode's diffusivity sums its couplings to the others by the heat flux, and we gave that sum's delta function a Gaussian's standard deviation of 0.99 meV, which is four spacings of the lower half of the modes. The modes have Bose–Einstein statistics, and the structure is frozen at every temperature. Anharmonicity, the long free paths of sound waves, any electrons' heat and a film's interfaces are left out.", "known_error": "It usually reads low, and it failed its check on films. For about 55 bulk oxide glasses at room temperature, it gave a median 0.8 of the measured value, and 0.65 to 1.1 for eight in ten. About a quarter of those were measured as diffusivities, which we multiplied by our own heat capacities. For 19 oxide and nitride films the median was 0.8 too, but that range was 0.5 to 1.6, and it predicted the changes between one laboratory's films no better than assuming none. In–Zn and In–Ga–Zn oxides read 0.45 to 0.75, and no oxide of Hf or Zr could be checked. Other temperatures are nearly unchecked, and the cold values can be much lower still, as Si₃N₄'s was at 100 K.", "at_300_k_w_per_m_k": 0.768, "along_x_y_and_z_at_300_k_w_per_m_k": [0.793, 0.754, 0.757], "by_temperature_w_per_m_k": {"100 K": 0.434, "150 K": 0.566, "200 K": 0.658, "250 K": 0.723, "300 K": 0.768, "400 K": 0.823, "500 K": 0.854, "600 K": 0.872}}, "dielectric_response": {"method": "Perturbation theory in r²SCAN+rVV10 by our DFT code, on a shifted 2×2×2 mesh, with the ions' part from the harmonic modes at Γ. One soft mode can dominate that part in a cell.", "known_error": "These weren't themselves checked against measurements. In 356 oxide cells both constants were a median 2% above those of a method in VASP, whose static constant erred by about 25% against measured oxides. That one was 1.6 to 1.8 times too high for five of nine films with much La or Zr, and only 0.4 to 0.6 of the four highest measured constants, those of Nb₂O₅, SrTa₂O₆, LaLuO₃ and a bismuth borate.", "electronic_dielectric_constant": 4.27, "static_dielectric_constant": 13.7, "mean_born_charges_e": {"In": 3.35, "O": -2.08, "Sn": 3.98}}, "notes_on_the_results": {"remarks": ["2 of the 6 melts showed Bragg peaks at first, and ended amorphous only when cooled again, faster."]}, "run_times": ["r²SCAN+rVV10 relaxation, perturbation theory with a field and Allen–Feldman sums in our DFT code (103 atoms): 768 s on 16 vCPUs (AMD EPYC)."]}